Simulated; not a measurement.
{"formula": "TiTaCrRu", "space_group": "P4mm", "property": "optical response and colour of a metal", "method": {"name": "r²SCAN", "program": "dft", "known_error": "In our tests on 21 metals, its reflectance near 633 nm missed the measured one by 4 percentage points in the median, but by 19 to 28 in copper, TiN and AuAl₂, and in an earlier test by 38 in VN."}, "notes": ["The spectrum is that of independent particles, without local fields or spin–orbit coupling. The free electrons' damping isn't calculated, but taken as 0.1 eV. The transitions between bands are smeared by 0.1 eV, and their lifetimes, which would smooth peaks and dips, are left out.", "A reflectance is a flat surface's at normal incidence, and the colour is that of its mirror reflection in daylight. They and ε are means over polarisations. The film is free-standing and has that mean ε, and the sunlight is AM1.5G. The sphere is far smaller than the wavelength, and a value for a range is a mean over photon energy.", "These are the figures of the magnetic order that is given, and can change much with that order. The plasma energy and colour can be far off if the moments are false.", "The lowest plasmon is taken as the first energy at which ε₁ rises through zero with an ε₂ under 2, or under 5 if that zero is sharp. The strongest peak of energy loss can lie far higher. Over 8 eV ε₁ often grazes zero, so the plasmon can be many eV wide, and another zero could have counted. Its energy hasn't been tested against measurement.", "The remaining notes are on the crystal's structure and ground state.", "r²SCAN puts the magnetic metals Cr, Fe and Co too low in energy beside many of their compounds, so one that has been made can seem unstable, most of all where that element is among its competing phases.", "r²SCAN can give a metal moments that are too large, or that the real one lacks, and can choose the wrong order."], "structure": {"cell": {"a": 3.081, "c": 6.22}, "sites": [["Ti", "1a", 0, 0, 0], ["Ta", "1a", 0, 0, 0.4912], ["Cr", "1b", 0.5, 0.5, 0.2442], ["Ru", "1b", 0.5, 0.5, 0.7487]], "relaxed_in": "r²SCAN", "starting_structure": "a calculated one from the Alexandria database"}, "values": {"unscreened_plasma_energy_of_free_electrons_eV": 4.92, "least_unscreened_plasma_energy_over_polarisations_eV": 4.42, "polarisation_of_plasmon_and_onset": "across c", "lowest_plasmon_eV": 15.92, "interband_onset_eV": null, "reflectance_percent": {"450 nm": 58, "550 nm": 55, "633 nm": 52, "650 nm": 52}, "permittivity_at_633_nm": {"ε1": 16, "ε2": 24}, "interband_ε2": {"0.5 eV": 35, "0.75 eV": 25, "1 eV": 22, "1.25 eV": 21, "1.5 eV": 20, "2 eV": 24, "3 eV": 27, "5 eV": 15}, "colour_CIELAB": {"L*": 79, "a*": -1, "b*": -3, "C*": 3}, "sunlight_absorbed_by_an_opaque_piece_percent": 44, "daylight_through_a_10_nm_film_percent": 15, "width_of_hyperbolic_range_eV": 0.0, "absorption_of_a_small_sphere_in_water_um2_per_um3": {"400 to 700 nm": 7.6, "700 to 1350 nm": 4.9}, "mean_interband_ε2_from_800_to_2500_nm": 23}, "ground_state": {"method": "r²SCAN", "program": "dft", "energy_above_hull_meV_per_atom": 78, "magnetic_order": "ferromagnetic"}, "notes_on_the_results": {"notes": ["The free electrons' plasma energy is 4.92 eV (5.2 across c and 4.4 along c). The plasmon is given for light polarised across c, where the crystal conducts best. That polarisation's ε₁ first rises through zero at 1.09 eV, but with an ε₂ of 25 that is too damped to count as a plasmon. The lowest zero that is sharp, or has little loss, is the plasmon at 15.92 eV.", "Up to 8 eV, the mean ε₂ of the transitions between bands has a local peak of 31 at 2.6 eV. For light polarised across c, the ε₂ of the transitions between bands is already over 1 at 0.3 eV, the lowest energy that is looked at, so no onset is given. A clear window, in which it stays under 1 just above the plasmon, is looked for only where the plasmon lies under 5 eV.", "The absorption of a small sphere of it in water has no strong, clear peak between 0.5 and 5 eV, but rises to 35 μm² per μm³ by 5 eV. The sphere's plasmon needs ε₁ near −3.5 and a small ε₂.", "From 3.04 eV to 3.63 eV, ε₁ is negative for one polarisation and positive for another, and that is the widest of several such stretches. But to count as hyperbolic it has to be larger in size than ε₂ in both, and no such range is 0.05 eV wide. Within that stretch it comes nearest at 3.44 eV, where ε is 1.4 + 23i across c and −2.0 + 23i along c."]}, "run_times": {"this_property": ["r²SCAN single point with independent-particle optics (4 atoms, 3,600 k-points, 1,800-point k-mesh for the optics, 68 bands, k·p interpolation between the k-points, spin-polarised): 2.8 min on 4 vCPUs (Intel Xeon)."]}}